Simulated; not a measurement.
{"formula": "Cu6InO8", "space_group": "Fm-3m", "property": "a calculation that gave no result", "of": {"calculation": "the vibrations' shifts with pressure"}, "method": {"name": "the vibrations' shifts with pressure, for the crystal as relaxed in r²SCAN", "program": "dft"}, "notes": ["Those differ slightly, which adds to the error of any difference between the runs, and can by itself fail a check.", "The remaining notes are on the crystal's structure and ground state.", "Without a U, r²SCAN can turn an insulating oxide or halide with moments into a metal.", "r²SCAN can give a metal moments that are too large, or that the real one lacks, and can choose the wrong order."], "caution": "The crystal's structure or ground state is in some doubt; see the notes after the results.", "structure": {"cell": {"a": 9.143}, "sites": [["Cu", "24d", 0, 0.25, 0.25], ["In", "4a", 0, 0, 0], ["O", "32f", 0.1425, 0.1425, 0.1425]], "relaxed_in": "r²SCAN", "starting_structure": "a calculated one from the Materials Project"}, "ground_state": {"method": "r²SCAN", "program": "dft", "energy_above_hull_meV_per_atom": 15, "magnetic_order": "ferrimagnetic"}, "notes_on_the_results": {"notes": ["It stopped with an error.", "The remaining notes are on the crystal's structure and ground state.", "In its magnetic order, a distortion strains the crystal by up to 0.2% and shifts atoms by up to 0.03 Å, which is averaged out in the structure that is given."]}, "run_times": {"this_calculation": ["r²SCAN relaxation in a fixed cell, 6 runs (15 atoms, 480 k-points, spin-polarised): from 46 s (3 steps) to 5.6 min (5 steps) on 16 vCPUs (AMD EPYC), summing to 16 min.", "r²SCAN relaxation in a fixed cell (15 atoms, 480 k-points, spin-polarised, 5 steps): 14 min on 16 vCPUs (AMD EPYC).", "The DFT code, check of an input that wasn't run, unfinished: 1 s on 16 vCPUs (Intel Xeon).", "Together these used 8.0 vCPU-hours."]}}